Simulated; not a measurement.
{"formula": "RbAgNpSe3", "space_group": "Cmcm", "property": "refractive index and optical absorption", "method": {"name": "r²SCAN+rVV10 by independent particles, moved to HSE06's gap, without excitons, local fields, phonons or spin–orbit coupling", "program": "dft", "known_error": "We have no test on magnets, and in our tests on 54 other crystals with direct gaps over 1.2 eV, it missed the refractive index measured below the gap by 3% on average."}, "notes": ["Spin–orbit coupling, which is left out, splits a partly filled f shell, and may change the gap and this spectrum markedly.", "The onsets share the error of HSE06's gap. We have no test on such magnets, and in our tests on four magnetic dioxides of actinides HSE06 missed the measured gap by 0.3 eV on average.", "The remaining notes are on the crystal's structure and ground state.", "A partly filled 5f shell has several states in r²SCAN, and a calculation can end in one that is up to 0.1 eV per atom above the lowest, with another gap and another ranking of the magnetic orders.", "The ground state's moments on neptunium are the spins alone, without the orbital moments that spin–orbit coupling brings. The real moments on neptunium, and their order, may be quite different, or they may vanish.", "r²SCAN puts the filled 5f levels of neptunium too high and the empty ones too low, so the real gap may be much wider than r²SCAN's.", "r²SCAN+rVV10 can choose the wrong magnetic order, or give one to a crystal that really has none."], "caution": "Some of these results are doubtful; see the notes after them.", "values": {"refractive_index_at_long_wavelengths": 2.54, "electronic_permittivity": 6.46, "refractive_index_at_589_nm": 3.17, "refractive_index_at_589_nm_by_polarisation": {"along a": 3.03, "along b": 2.57, "along c": 3.91}, "birefringence_at_long_wavelengths": 0.346, "birefringence_at_589_nm": 1.333, "abbe_number": null, "onset_of_direct_absorption_at_1_per_μm_eV": 1.81, "onset_above_band_gap_eV": 0.17, "onset_of_direct_absorption_at_10_per_μm_eV": 2.09, "direct_absorption_at_589_nm_per_μm": 12, "efficiency_of_an_ideal_solar_cell_0.5_μm_thick_by_direct_absorption_percent": 24.4}, "structure": {"cell": {"a": 4.228, "b": 14.816, "c": 10.81}, "sites": [["Rb", "4c", 0, 0.2538, 0.25], ["Ag", "4c", 0, 0.5421, 0.25], ["Np", "4a", 0, 0, 0], ["Se", "4c", 0, 0.9354, 0.25], ["Se", "8f", 0, 0.3731, 0.5411]], "relaxed_in": "r²SCAN+rVV10", "starting_structure": "a calculated one from the Open Quantum Materials Database"}, "ground_state": {"method": "r²SCAN+rVV10", "program": "dft", "energy_above_hull_meV_per_atom": 0, "magnetic_order": "antiferromagnetic", "kind_of_order_is_decided_in_this_method": false}, "notes_on_the_results": {"notes": ["Every transition is moved up by 0.87 eV, which makes the least direct gap 1.69 eV, as in HSE06. The band gap in HSE06 is 1.65 eV, and without phonons nothing is absorbed between the two.", "The transition across r²SCAN+rVV10's least direct gap is forbidden or nearly so: its Kane energy 2|p|²/m is under 0.01 eV. The first transition at that point whose mean Kane energy is 1 eV or more lies 1.83 eV higher.", "Some polarisation reaches 1 per μm at 1.75 eV, and at 2.08 eV all of them do, a spread of 0.33 eV. By axis, it is first reached at 1.75 eV along a, 2.08 eV along b and 1.88 eV along c.", "Up to 9 eV, the mean ε₂, smoothed by 0.1 eV, has peaks of 3.3 at 2.2 eV, 6.2 at 4.5 eV, 6.4 at 6.0 eV and 6.0 at 8.7 eV.", "Light of 589 nm lies above the direct gap, so the index there is the real part of a complex one, which we haven't tested and which can change fast with the wavelength. The mean index doesn't rise from 656 nm to 486, where it is 2.95 and 2.68, so it has no Abbe number.", "The mean indices, the absorption, its onsets and the efficiency are from n and k averaged over the three principal polarisations, whose permittivities are the eigenvalues of the complex tensor. The electronic permittivity is the mean of those eigenvalues in the static limit, and so needn't be the mean index squared. At 589 nm the three polarisations have indices of 2.57, 3.03 and 3.91, and coefficients 4πk/λ of 1.5, 11 and 23 per μm. Where the polarisations differ much, a real film or powder can be far from their mean, depending on its grains' size and orientation.", "Sunlight (AM1.5G) offers 24.1 mA/cm² above the band gap of 1.65 eV, of which a film 500 nm thick on a mirror, with no reflection at its front, absorbs 19.7. With only the radiative loss of a perfect absorber with that gap, a film's efficiency would be 24.4%. That is as uncertain as the absorption near the edge.", "The shift exceeds the gap that it corrects, so the strength of the absorption near the edge is uncertain. Where that absorption is strong, the index is uncertain too, even at long wavelengths. In a magnet one shift for all transitions is crude, and those within an ion's own shell, which colour many such crystals, are missing. With Np, spin–orbit coupling could lower the edge by anything from almost nothing to about 1.2 eV, and no value from this spectrum is corrected for that. If p, d or f levels of Np form a band edge, spin–orbit coupling mixes them, which can brighten a weak or forbidden transition, though not one that parity forbids, and can shrink the spread between polarisations. r²SCAN+rVV10 misplaces the f levels of Np, so the transitions from or to them are unreliable.", "The remaining notes are on the crystal's structure and ground state.", "The magnetic order is undecided, since the lowest states are too close to rank with confidence."]}, "run_times": {"this_property": ["HSE06 single point with band energies, with its SCF unconverged, 2 runs (24 atoms, 12 k-points, bands at 6 k-points, spin-polarised): 5.9 to 10 min each on 32 vCPUs (Intel Xeon).", "PBEsol+U single point, 2 runs (24 atoms, 6 k-points, spin-polarised): 60 s to 2.6 min each on 4 vCPUs (Intel Xeon).", "PBEsol+U single point (24 atoms, 6 k-points, spin-polarised): 3.0 min on 16 vCPUs (Intel Xeon).", "PBEsol+U search for the lowest filling of the orbitals (24 atoms, 6 k-points, spin-polarised, light settings): 21 min on 4 vCPUs (Intel Xeon).", "HSE06 single point with band energies (24 atoms, 12 k-points, bands at 6 k-points, spin-polarised): 54 min on 32 vCPUs (Intel Xeon).", "r²SCAN+rVV10 single point with independent-particle optics, with its SCF unconverged, 4 runs (24 atoms, 144 k-points, spin-polarised): from 14 min (1 k-point for the optics, 85 empty bands) to 35 min (168 empty bands) on 16 vCPUs (Intel Xeon), summing to 1.8 h.", "r²SCAN+rVV10 single point with independent-particle optics, 2 runs (24 atoms, 144 k-points, spin-polarised): 33 min (1 k-point for the optics, 85 empty bands) and 1.9 h (168 empty bands, k·p interpolation between the k-points) on 32 vCPUs (Intel Xeon).", "Together these used 146 vCPU-hours."]}}